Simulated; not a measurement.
{"formula": "NaTi2(AsO4)3", "space_group": "R-3c", "property": "electronic permittivity and Born charges", "method": {"name": "HSE06 perturbation theory, with the ions held, on the structure from r²SCAN", "program": "dft", "known_error": "In our tests of HSE06 on 19 crystals without moments, the electronic permittivity was typically 2% from the measured one, and at worst 35% too low."}, "notes": ["The indices and the reflectance, at normal incidence, hold well below the gap and above the vibrations, and the polarisability is by Clausius and Mossotti's relation. A single permittivity is a mean over directions, and the single index and the reflectance follow from the mean electronic permittivity. The principal indices are listed lowest first, and the birefringence is their spread.", "Tensors have x along a and y in the plane of a and b, and a Born tensor is that of the atom at its site's listed position, with a row for each direction of the field. An element's sites are numbered in the structure's order.", "The structure's stability wasn't tested in HSE06.", "The remaining notes are on the crystal's structure and ground state.", "In a wide-gap oxide of Ti, V, Nb, Ta, Mo or W, the gap in r²SCAN is typically 0 to 15% below the measured edge of absorption, by our tests."], "structure": {"cell": {"a": 8.889, "c": 22.172}, "sites": [["Na", "6b", 0, 0, 0], ["Ti", "12c", 0, 0, 0.1422], ["As", "18e", 0.2872, 0, 0.25], ["O", "36f", 0.0191, 0.1899, 0.1879], ["O", "36f", 0.0274, 0.1826, 0.9156]], "relaxed_in": "r²SCAN", "starting_structure": "a calculated one from the Materials Project"}, "values": {"electronic_permittivity": 3.36, "refractive_index": 1.83, "principal_refractive_indices": [1.813, 1.843, 1.843], "birefringence": 0.031, "reflectance_below_the_gap": 0.086, "electronic_polarisability_Å3_per_formula_unit": 26.6, "electronic_permittivity_tensor": [[3.4, 0, 0], [0, 3.4, 0], [0, 0, 3.29]], "born_charges_e": [{"site": "Na", "mean": 1.18, "tensor": [[1.06, 0.04, 0], [-0.04, 1.06, 0], [0, 0, 1.42]]}, {"site": "Ti", "mean": 6.17, "tensor": [[6.2, -0.09, 0], [0.09, 6.2, 0], [0, 0, 6.11]]}, {"site": "As", "mean": 4.4, "tensor": [[4.93, 0, 0], [0, 4.22, -0.16], [0, -1.24, 4.03]]}, {"site": "O1", "mean": -2.2, "tensor": [[-1.56, 0.83, 0.76], [0.86, -2.61, -1.42], [0.65, -1.39, -2.42]]}, {"site": "O2", "mean": -2.26, "tensor": [[-1.48, 0.84, 0.4], [0.93, -3.42, -1.0], [0.6, -1.2, -1.87]]}]}, "ground_state": {"method": "r²SCAN", "program": "dft", "energy_above_hull_meV_per_atom": 0, "magnetic_order": "none"}, "run_times": {"this_property": ["HSE06 single point (36 atoms, 9 k-points): 23 s on 16 vCPUs (Intel Xeon).", "HSE06 DFPT permittivity and Born charges with their ground state (36 atoms, 9 k-points, further k-points of its own for the field's response): 1.8 min on 32 vCPUs (Intel Xeon).", "Together these used 62 vCPU-minutes."]}}